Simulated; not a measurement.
{"formula": "Sb8Se9S3", "space_group": "P-1", "property": "lattice thermal conductivity", "of": {"temperature_K": 600}, "method": {"name": "the phonons' Boltzmann equation with three-phonon, four-phonon and isotope scattering, and wave-like tunnelling between branches, on forces from r²SCAN+rVV10", "program": "The DFT code, phono3py 4.13 and FourPhonon 1.3, with our own scripts for the force constants", "known_error": "In our tests near 300 K, some in PBEsol, crystals that were too anharmonic for this method or had imaginary modes came out at 0.3 to 4 times the measured value."}, "notes": ["The conductivity is the ordered model's. Scattering by disorder is left out, so the disordered alloy's may be several times lower, above all where it mixes unlike masses.", "An element's sites are numbered in the order in which the structure lists them.", "Wavevectors q are in the reciprocal axes of the conventional cell.", "The values leave out spin–orbit coupling.", "The remaining notes are on the crystal's structure and ground state.", "Without spin–orbit coupling, a narrow gap in r²SCAN+rVV10 of a compound of Sb, Te, Hg or Tl can be too wide as well as too narrow."], "caution": "Some of these results are doubtful; see the notes after them.", "values": {"conductivity_W_per_m_K": null}, "structure": {"cell": {"a": 7.898, "b": 11.54, "c": 12.559, "alpha": 90.37, "beta": 108.2, "gamma": 90.02}, "sites": [["Sb", "2i", 0.0493, 0.0288, 0.3581], ["Sb", "2i", 0.1053, 0.171, 0.9699], ["Sb", "2i", 0.1381, 0.6721, 0.5292], ["Sb", "2i", 0.1985, 0.5413, 0.1464], ["Sb", "2i", 0.3139, 0.4683, 0.8601], ["Sb", "2i", 0.3562, 0.3255, 0.4668], ["Sb", "2i", 0.3852, 0.8298, 0.0282], ["Sb", "2i", 0.4452, 0.9642, 0.6465], ["Se", "2i", 0.0241, 0.306, 0.7915], ["Se", "2i", 0.0596, 0.4459, 0.3689], ["Se", "2i", 0.098, 0.6306, 0.9469], ["Se", "2i", 0.2277, 0.8086, 0.7103], ["Se", "2i", 0.2669, 0.1867, 0.2876], ["Se", "2i", 0.3109, 0.0521, 0.8715], ["Se", "2i", 0.3503, 0.8682, 0.4486], ["Se", "2i", 0.4382, 0.5566, 0.6272], ["Se", "2i", 0.4806, 0.6962, 0.2111], ["S", "2i", 0.1478, 0.1194, 0.5452], ["S", "2i", 0.1834, 0.9383, 0.1169], ["S", "2i", 0.3996, 0.382, 0.0477]], "relaxed_in": "r²SCAN+rVV10", "starting_structure": "an ordered model of a disordered alloy, made by putting other elements into a structure from the Materials Project or the Crystallography Open Database and relaxing it with the learned potential PET-OMat"}, "ground_state": {"method": "r²SCAN+rVV10", "program": "dft", "energy_above_hull_meV_per_atom": 3, "magnetic_order": "none"}, "notes_on_the_results": {"notes": ["The conductivity isn't settled, since at 600 K the calculated widths of its phonons are on average 11.7% of their frequencies, and we trust this perturbation theory only up to 8%. The fitted force constants give no imaginary phonon.", "Much of the heat would pass by tunnelling between modes, which this method overestimates in a crystal of weakly bound layers, chains or molecules. The solution itself came to 0.59 W/(m K), as a mean over directions. That and the figures below may be far off, and count as no values. In our tests, crystals that were too anharmonic mostly came out at 0.4 to 0.9 times their measured conductivities, but CuI at 4 times. The force constants were fitted to the forces in 142 randomly displaced supercells, with Born charges found by perturbation theory with r²SCAN.", "By direction, the solution came to 1.03 W/(m K) along a, 0.47 along b and 0.33 along c, and its principal values are 0.26, 0.47 and 1.03. The lowest lies 1° from the normal to a and b. The lowest isn't settled, since much of it is tunnelling between modes, which this method overestimates across weakly bound layers or chains. The middle principal value, 0.47, may be too high, since 61% of it is tunnelling between modes, which this method overestimates across weakly bound chains or molecules.", "The heat capacity is 1.51 MJ/(m³ K). In displacements as large as classical thermal motion's, the cubic forces are 26% of the harmonic ones. The strongest bonds set that figure, which says little of a loosely held atom. Over all the modes, most of which carry little heat, the phonons' widths are on average 11.7% of their frequencies. Four-phonon collisions make 19% of the scattering of those that carry the heat.", "Half of the heat is carried by phonons below 25 cm⁻¹, and nine tenths below 68, in a spectrum that reaches 318 and whose widest gap runs from 281 to 311. Half is carried by free paths of over 10 nm, in modes that hold 0.55% of the heat capacity. Half is carried by phonons that are faster than 1.6 km/s, and half by those that live longer than 5.9 ps. These medians follow whichever modes still carry the heat, so more scattering can raise them.", "By frequency, in steps of 10 cm⁻¹ from zero, the shares of the heat are 6, 27, 36, 11, 4, 2, 3, 3 and 1%, with 5% above 90. By branch, counted from the lowest at each wavevector, the first 6 carry 25, 22, 18, 9, 6 and 1%, and the other 114 together 19%.", "These are the 8 modes with the largest shares of the heat on this mesh of 105 wavevectors, each with its number of equivalent wavevectors, its frequency, speed and lifetime, and their joint share: branch 3 at q = (1/7, 0, 0), ×2, 23 cm⁻¹, 3.6 km/s, 12 ps, 6.7%; branch 3 at q = (1/7, 0, −1/3), ×2, 25 cm⁻¹, 2.8 km/s, 7.1 ps, 3.3%; branch 2 at q = (1/7, 0, 0), ×2, 13 cm⁻¹, 2.1 km/s, 18 ps, 3.1%; branch 1 at q = (0, 1/5, 0), ×2, 10 cm⁻¹, 1.7 km/s, 28 ps, 2.8%; branch 1 at q = (1/7, 0, 0), ×2, 8 cm⁻¹, 1.6 km/s, 25 ps, 2.6%; branch 2 at q = (0, 1/5, 0), ×2, 12 cm⁻¹, 1.8 km/s, 19 ps, 2.3%; branch 2 at q = (1/7, 0, −1/3), ×2, 16 cm⁻¹, 1.8 km/s, 11 ps, 2.0%; branch 1 at q = (1/7, 0, −1/3), ×2, 15 cm⁻¹, 1.6 km/s, 12 ps, 1.8%. The modes nearest Γ also stand for the longer waves that the mesh misses, so their shares, and those of the lowest frequencies, depend on the mesh. The four-phonon rates are sampled at random, so the lifetime and share of a mode that is scattered mostly that way can be far off.", "It would be 13% higher without four-phonon scattering, the same with one isotope of each element, and the same by relaxation times, which treat every collision as resisting the flow. Tunnelling between modes gives 52% of it, or 0.31 W/(m K), which is left out of the shares of the heat above. Our own correction for the longest sound waves, which phono3py's mesh samples poorly, gives 9% of the conductivity. In grains of 100 nm, whose walls scatter every phonon, it is 0.55 W/(m K), or 93% as much. Of the heat in those grains, tunnelling aside, half is carried below 25 cm⁻¹ and nine tenths below 73, and the lowest three branches carry 61%. Tunnelling isn't calculated again for the mean values without four-phonon scattering, with one isotope of each element and in grains, but is held at 0.31 W/(m K).", "By the fitted force constants, the lowest optical mode at Γ is 19 cm⁻¹, moving the atoms mostly along a, with 61% of its kinetic energy on Sb and 34% on Se; and the lowest mode of the waves that double the cell, at q = (0, 0, 1/2), is 13 cm⁻¹, moving the atoms mostly along a, with 58% of its kinetic energy on Sb (18% on Sb8 and 17% on Sb1) and 39% on Se. Under 40 cm⁻¹ the fit can be off by tens of cm⁻¹, and can hide a weak instability.", "At 600 K its phonons are strongly damped. Heat then also shifts their frequencies, which is left out, and can change the value by a third or more.", "A separate calculation of its harmonic spectrum, by frozen waves, found no imaginary mode at its own wavevectors."]}, "run_times": {"this_property": ["Drawing of randomly displaced supercells: 8 s on 4 vCPUs (Intel Xeon).", "r²SCAN+rVV10 single point, 146 runs: from 26 s (120 atoms, 2 k-points) to 3.7 min (200 atoms, 2×2×2 k-mesh) on 16 vCPUs (AMD EPYC), summing to 2.6 h.", "r²SCAN DFPT permittivity and Born charges with their ground state (40 atoms, 24 k-points, further k-points of its own for the field's response): 11 min on 16 vCPUs (AMD EPYC).", "phono3py and FourPhonon, phonon Boltzmann transport with three-phonon scattering and randomly sampled four-phonon processes, after a fit of force constants to given forces (40 atoms, 105 three-phonon q-points): 63 min on 16 vCPUs (Intel Xeon).", "Together these used 62 vCPU-hours."]}}